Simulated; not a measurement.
{"series": "Core levels of the products of the adsorption of Zr(NEtMe)4 on hydroxylated SiO₂", "what_changes": "its form and face", "about": "These values are gathered from the members' own records, and the series may have further members that aren't given here. A pair of members is compared in the methods that have both. The methods disagree on it if two put it in opposite orders, each by more than any stated margin, and it's otherwise too close to tell if one is within that margin. Signs are counted likewise. A percentage is null where the mean size is within the margin. Agreement between methods doesn't show that they're right.", "quantities": [{"quantity": "Zr 3d5/2 binding energy from the clean face's vacuum level, in eV", "methods_and_checks": ["Plane-wave PAW DFT in VASP 6.6.1, as the difference of total energies with and without a core hole, corrected on a surface for the hole's periodic images. Each functional takes the same structure, which r²SCAN+rVV10 in our DFT code relaxed, mostly from a learned potential's proposal. Each element's binding energies are tied to one measured line, so the functionals' agreement on their size shows little, and it's their changes between members that test them. The runs have a frozen core, and on our test molecules r²SCAN's 2p shifts of Al, Si, P and S were on average 6 to 7% larger than all-electron PySCF's, by up to 0.6 eV, and some metals' were off by as large a share or more. A small shift whose initial- and final-state parts nearly cancel can be off by a larger one. A member with unlike atoms of an element gives the sort that its note names. Unless the quantity names an element, that atom can be of another element from one member to the next, as the one that binds comes first. Outside metals each face has its own zero, its vacuum level, so a change of binding energy between faces includes that of their potentials, and spectra wouldn't show it as it stands. Members can differ in their site and coverage, and their own records have the known errors."], "members": [{"member": "α-quartz SiO₂(0001) with 9.7 geminal silanols per nm²", "note": "3d5/2 of Zr in C12H33N4Zr, bonded to 4 N, and to O of the surface; its sort is unchecked against measurements", "r²SCAN": 185.71, "HSE06": 185.71, "PBEsol": 185.36}, {"member": "α-cristobalite SiO₂(101) with 4.9 single silanols per nm²", "note": "3d5/2 of Zr in C12H34N4Zr, bonded to 4 N, and to O of the surface; its sort is unchecked against measurements", "r²SCAN": 186.9, "HSE06": 186.92, "PBEsol": 186.55}, {"member": "amorphous SiO₂ with 4.1 OH per nm²", "note": "3d5/2 of Zr in C12H34N4Zr, bonded to 4 N, and to O of the surface; its sort is unchecked against measurements", "r²SCAN": 187.03, "HSE06": 187.06, "PBEsol": 186.66}], "agreement": {"margin": 0.1, "all methods": {"on_each_member's_sign": {"agree": 3, "disagree": 0}, "on_each_pair's_order": {"agree": 3, "disagree": 0}}, "HSE06 against r²SCAN": {"on_each_member's_sign": {"agree": 3, "disagree": 0}, "on_each_pair's_order": {"agree": 3, "disagree": 0}, "mean_difference": 0.0167, "mean_absolute_difference_as_percent_of_the_mean_size": 0.0, "mean_absolute_difference_in_changes_between_members_as_percent_of_their_mean_size": 2.3}, "PBEsol against r²SCAN": {"on_each_member's_sign": {"agree": 3, "disagree": 0}, "on_each_pair's_order": {"agree": 3, "disagree": 0}, "mean_difference": -0.357, "mean_absolute_difference_as_percent_of_the_mean_size": 0.2, "mean_absolute_difference_in_changes_between_members_as_percent_of_their_mean_size": 1.5}}}, {"quantity": "shift from free Zr(NEtMe)4's Zr bonded to 4 N, in eV", "methods_and_checks": ["Plane-wave PAW DFT in VASP 6.6.1, as the difference of total energies with and without a core hole, corrected on a surface for the hole's periodic images. Each functional takes the same structure, which r²SCAN+rVV10 in our DFT code relaxed, mostly from a learned potential's proposal. Each element's binding energies are tied to one measured line, so the functionals' agreement on their size shows little, and it's their changes between members that test them. The runs have a frozen core, and on our test molecules r²SCAN's 2p shifts of Al, Si, P and S were on average 6 to 7% larger than all-electron PySCF's, by up to 0.6 eV, and some metals' were off by as large a share or more. A small shift whose initial- and final-state parts nearly cancel can be off by a larger one. A member with unlike atoms of an element gives the sort that its note names. Unless the quantity names an element, that atom can be of another element from one member to the next, as the one that binds comes first. Outside metals each face has its own zero, its vacuum level, so a change of binding energy between faces includes that of their potentials, and spectra wouldn't show it as it stands. Members can differ in their site and coverage, and their own records have the known errors."], "members": [{"member": "α-quartz SiO₂(0001) with 9.7 geminal silanols per nm²", "note": "3d5/2 of Zr in C12H33N4Zr, bonded to 4 N, and to O of the surface; counted from free Zr(NEtMe)4's Zr bonded to 4 N; its sort is unchecked against measurements", "r²SCAN": 0.56, "HSE06": 0.56, "PBEsol": 0.49}, {"member": "α-cristobalite SiO₂(101) with 4.9 single silanols per nm²", "note": "3d5/2 of Zr in C12H34N4Zr, bonded to 4 N, and to O of the surface; counted from free Zr(NEtMe)4's Zr bonded to 4 N; its sort is unchecked against measurements", "r²SCAN": 1.75, "HSE06": 1.77, "PBEsol": 1.68}, {"member": "amorphous SiO₂ with 4.1 OH per nm²", "note": "3d5/2 of Zr in C12H34N4Zr, bonded to 4 N, and to O of the surface; counted from free Zr(NEtMe)4's Zr bonded to 4 N; its sort is unchecked against measurements", "r²SCAN": 1.88, "HSE06": 1.9, "PBEsol": 1.79}], "agreement": {"margin": 0.1, "all methods": {"on_each_member's_sign": {"agree": 3, "disagree": 0}, "on_each_pair's_order": {"agree": 3, "disagree": 0}}, "HSE06 against r²SCAN": {"on_each_member's_sign": {"agree": 3, "disagree": 0}, "on_each_pair's_order": {"agree": 3, "disagree": 0}, "mean_difference": 0.0133, "mean_absolute_difference_as_percent_of_the_mean_size": 1.0, "mean_absolute_difference_in_changes_between_members_as_percent_of_their_mean_size": 1.5}, "PBEsol against r²SCAN": {"on_each_member's_sign": {"agree": 3, "disagree": 0}, "on_each_pair's_order": {"agree": 3, "disagree": 0}, "mean_difference": -0.0767, "mean_absolute_difference_as_percent_of_the_mean_size": 5.5, "mean_absolute_difference_in_changes_between_members_as_percent_of_their_mean_size": 1.5}}}, {"quantity": "N 1s binding energy from the clean face's vacuum level, in eV", "methods_and_checks": ["Plane-wave PAW DFT in VASP 6.6.1, as the difference of total energies with and without a core hole, corrected on a surface for the hole's periodic images. Each functional takes the same structure, which r²SCAN+rVV10 in our DFT code relaxed, mostly from a learned potential's proposal. Each element's binding energies are tied to one measured line, so the functionals' agreement on their size shows little, and it's their changes between members that test them. The runs have a frozen core, and on our test molecules r²SCAN's 2p shifts of Al, Si, P and S were on average 6 to 7% larger than all-electron PySCF's, by up to 0.6 eV, and some metals' were off by as large a share or more. A small shift whose initial- and final-state parts nearly cancel can be off by a larger one. A member with unlike atoms of an element gives the sort that its note names. Unless the quantity names an element, that atom can be of another element from one member to the next, as the one that binds comes first. Outside metals each face has its own zero, its vacuum level, so a change of binding energy between faces includes that of their potentials, and spectra wouldn't show it as it stands. Members can differ in their site and coverage, and their own records have the known errors."], "members": [{"member": "α-quartz SiO₂(0001) with 9.7 geminal silanols per nm²", "note": "1s of N in C12H33N4Zr, bonded to H, 2 C and Zr; its sort is unchecked against measurements", "r²SCAN": 405.3, "HSE06": 405.39, "PBEsol": 405.32}, {"member": "α-cristobalite SiO₂(101) with 4.9 single silanols per nm²", "note": "1s of N in C12H34N4Zr, bonded to H, 2 C and Zr; the mean of 1 at 404.90 and 1 at 405.67 in r²SCAN; its sort is unchecked against measurements", "r²SCAN": 405.28, "HSE06": 405.41, "PBEsol": 405.31}, {"member": "amorphous SiO₂ with 4.1 OH per nm²", "note": "1s of N in C12H34N4Zr, bonded to H, 2 C and Zr; the mean of 1 at 405.12 and 1 at 406.04 in r²SCAN; its sort is unchecked against measurements", "r²SCAN": 405.58, "HSE06": 405.69, "PBEsol": 405.59}], "agreement": {"margin": 0.1, "all methods": {"on_each_member's_sign": {"agree": 3, "disagree": 0}, "on_each_pair's_order": {"agree": 2, "disagree": 0, "too_close_to_tell": 1}}, "HSE06 against r²SCAN": {"on_each_member's_sign": {"agree": 3, "disagree": 0}, "on_each_pair's_order": {"agree": 2, "disagree": 0, "too_close_to_tell": 1}, "mean_difference": 0.11, "mean_absolute_difference_as_percent_of_the_mean_size": 0.0, "mean_absolute_difference_in_changes_between_members_as_percent_of_their_mean_size": 13.3}, "PBEsol against r²SCAN": {"on_each_member's_sign": {"agree": 3, "disagree": 0}, "on_each_pair's_order": {"agree": 2, "disagree": 0, "too_close_to_tell": 1}, "mean_difference": 0.02, "mean_absolute_difference_as_percent_of_the_mean_size": 0.0, "mean_absolute_difference_in_changes_between_members_as_percent_of_their_mean_size": 6.7}}}, {"quantity": "shift from free Zr(NEtMe)4's N bonded to 2 C and Zr, in eV", "methods_and_checks": ["Plane-wave PAW DFT in VASP 6.6.1, as the difference of total energies with and without a core hole, corrected on a surface for the hole's periodic images. Each functional takes the same structure, which r²SCAN+rVV10 in our DFT code relaxed, mostly from a learned potential's proposal. Each element's binding energies are tied to one measured line, so the functionals' agreement on their size shows little, and it's their changes between members that test them. The runs have a frozen core, and on our test molecules r²SCAN's 2p shifts of Al, Si, P and S were on average 6 to 7% larger than all-electron PySCF's, by up to 0.6 eV, and some metals' were off by as large a share or more. A small shift whose initial- and final-state parts nearly cancel can be off by a larger one. A member with unlike atoms of an element gives the sort that its note names. Unless the quantity names an element, that atom can be of another element from one member to the next, as the one that binds comes first. Outside metals each face has its own zero, its vacuum level, so a change of binding energy between faces includes that of their potentials, and spectra wouldn't show it as it stands. Members can differ in their site and coverage, and their own records have the known errors."], "members": [{"member": "α-quartz SiO₂(0001) with 9.7 geminal silanols per nm²", "note": "1s of N in C12H33N4Zr, bonded to H, 2 C and Zr; counted from free Zr(NEtMe)4's N bonded to 2 C and Zr; its sort is unchecked against measurements", "r²SCAN": 2.65, "HSE06": 2.72, "PBEsol": 2.49}, {"member": "α-cristobalite SiO₂(101) with 4.9 single silanols per nm²", "note": "1s of N in C12H34N4Zr, bonded to H, 2 C and Zr; the mean of 1 at 2.25 and 1 at 3.02 in r²SCAN; counted from free Zr(NEtMe)4's N bonded to 2 C and Zr; its sort is unchecked against measurements", "r²SCAN": 2.63, "HSE06": 2.73, "PBEsol": 2.48}, {"member": "amorphous SiO₂ with 4.1 OH per nm²", "note": "1s of N in C12H34N4Zr, bonded to H, 2 C and Zr; the mean of 1 at 2.47 and 1 at 3.39 in r²SCAN; counted from free Zr(NEtMe)4's N bonded to 2 C and Zr; its sort is unchecked against measurements", "r²SCAN": 2.93, "HSE06": 3.02, "PBEsol": 2.76}], "agreement": {"margin": 0.1, "all methods": {"on_each_member's_sign": {"agree": 3, "disagree": 0}, "on_each_pair's_order": {"agree": 2, "disagree": 0, "too_close_to_tell": 1}}, "HSE06 against r²SCAN": {"on_each_member's_sign": {"agree": 3, "disagree": 0}, "on_each_pair's_order": {"agree": 2, "disagree": 0, "too_close_to_tell": 1}, "mean_difference": 0.0867, "mean_absolute_difference_as_percent_of_the_mean_size": 3.2, "mean_absolute_difference_in_changes_between_members_as_percent_of_their_mean_size": 10.0}, "PBEsol against r²SCAN": {"on_each_member's_sign": {"agree": 3, "disagree": 0}, "on_each_pair's_order": {"agree": 2, "disagree": 0, "too_close_to_tell": 1}, "mean_difference": -0.16, "mean_absolute_difference_as_percent_of_the_mean_size": 5.8, "mean_absolute_difference_in_changes_between_members_as_percent_of_their_mean_size": 6.7}}}, {"quantity": "C 1s binding energy from the clean face's vacuum level, in eV", "methods_and_checks": ["Plane-wave PAW DFT in VASP 6.6.1, as the difference of total energies with and without a core hole, corrected on a surface for the hole's periodic images. Each functional takes the same structure, which r²SCAN+rVV10 in our DFT code relaxed, mostly from a learned potential's proposal. Each element's binding energies are tied to one measured line, so the functionals' agreement on their size shows little, and it's their changes between members that test them. The runs have a frozen core, and on our test molecules r²SCAN's 2p shifts of Al, Si, P and S were on average 6 to 7% larger than all-electron PySCF's, by up to 0.6 eV, and some metals' were off by as large a share or more. A small shift whose initial- and final-state parts nearly cancel can be off by a larger one. A member with unlike atoms of an element gives the sort that its note names. Unless the quantity names an element, that atom can be of another element from one member to the next, as the one that binds comes first. Outside metals each face has its own zero, its vacuum level, so a change of binding energy between faces includes that of their potentials, and spectra wouldn't show it as it stands. Members can differ in their site and coverage, and their own records have the known errors."], "members": [{"member": "α-quartz SiO₂(0001) with 9.7 geminal silanols per nm²", "note": "1s of C in C12H33N4Zr, bonded to 3 H and N; its sort is unchecked against measurements", "r²SCAN": 290.68, "HSE06": 290.69, "PBEsol": 290.64}, {"member": "α-cristobalite SiO₂(101) with 4.9 single silanols per nm²", "note": "1s of C in C12H34N4Zr, bonded to 3 H and N; the mean of 3 at 291.07 and 1 at 291.98 in r²SCAN; its sort is unchecked against measurements", "r²SCAN": 291.3, "HSE06": 291.33, "PBEsol": 291.23}, {"member": "amorphous SiO₂ with 4.1 OH per nm²", "note": "1s of C in C12H34N4Zr, bonded to 2 H, N and C; its sort is unchecked against measurements", "r²SCAN": 291.47, "HSE06": 291.52, "PBEsol": 291.43}]}, {"quantity": "shift from free Zr(NEtMe)4's C bonded to 3 H and N, in eV", "methods_and_checks": ["Plane-wave PAW DFT in VASP 6.6.1, as the difference of total energies with and without a core hole, corrected on a surface for the hole's periodic images. Each functional takes the same structure, which r²SCAN+rVV10 in our DFT code relaxed, mostly from a learned potential's proposal. Each element's binding energies are tied to one measured line, so the functionals' agreement on their size shows little, and it's their changes between members that test them. The runs have a frozen core, and on our test molecules r²SCAN's 2p shifts of Al, Si, P and S were on average 6 to 7% larger than all-electron PySCF's, by up to 0.6 eV, and some metals' were off by as large a share or more. A small shift whose initial- and final-state parts nearly cancel can be off by a larger one. A member with unlike atoms of an element gives the sort that its note names. Unless the quantity names an element, that atom can be of another element from one member to the next, as the one that binds comes first. Outside metals each face has its own zero, its vacuum level, so a change of binding energy between faces includes that of their potentials, and spectra wouldn't show it as it stands. Members can differ in their site and coverage, and their own records have the known errors."], "members": [{"member": "α-quartz SiO₂(0001) with 9.7 geminal silanols per nm²", "note": "1s of C in C12H33N4Zr, bonded to 3 H and N; counted from free Zr(NEtMe)4's C bonded to 3 H and N (the mean of 4 such atoms, at 290.77 eV in r²SCAN, which lie from 290.72 to 290.89); its sort is unchecked against measurements", "r²SCAN": -0.1, "HSE06": -0.11, "PBEsol": -0.1}, {"member": "α-cristobalite SiO₂(101) with 4.9 single silanols per nm²", "note": "1s of C in C12H34N4Zr, bonded to 3 H and N; the mean of 3 at 0.30 and 1 at 1.20 in r²SCAN; counted from free Zr(NEtMe)4's C bonded to 3 H and N (the mean of 4 such atoms, at 290.77 eV in r²SCAN, which lie from 290.72 to 290.89); its sort is unchecked against measurements", "r²SCAN": 0.52, "HSE06": 0.53, "PBEsol": 0.49}, {"member": "amorphous SiO₂ with 4.1 OH per nm²", "note": "1s of C in C12H34N4Zr, bonded to 3 H and N; counted from free Zr(NEtMe)4's C bonded to 3 H and N (the mean of 4 such atoms, at 290.77 eV in r²SCAN, which lie from 290.72 to 290.89); its sort is unchecked against measurements", "r²SCAN": 0.72, "HSE06": 0.74, "PBEsol": 0.67}], "agreement": {"margin": 0.1, "all methods": {"on_each_member's_sign": {"agree": 2, "disagree": 0, "too_close_to_tell": 1}, "on_each_pair's_order": {"agree": 3, "disagree": 0}}, "HSE06 against r²SCAN": {"on_each_member's_sign": {"agree": 2, "disagree": 0, "too_close_to_tell": 1}, "on_each_pair's_order": {"agree": 3, "disagree": 0}, "mean_difference": 0.00667, "mean_absolute_difference_as_percent_of_the_mean_size": 3.0, "mean_absolute_difference_in_changes_between_members_as_percent_of_their_mean_size": 3.7}, "PBEsol against r²SCAN": {"on_each_member's_sign": {"agree": 2, "disagree": 0, "too_close_to_tell": 1}, "on_each_pair's_order": {"agree": 3, "disagree": 0}, "mean_difference": -0.0267, "mean_absolute_difference_as_percent_of_the_mean_size": 6.0, "mean_absolute_difference_in_changes_between_members_as_percent_of_their_mean_size": 6.1}}}, {"quantity": "shift from free Zr(NEtMe)4's C bonded to 2 H, N and C, in eV", "methods_and_checks": ["Plane-wave PAW DFT in VASP 6.6.1, as the difference of total energies with and without a core hole, corrected on a surface for the hole's periodic images. Each functional takes the same structure, which r²SCAN+rVV10 in our DFT code relaxed, mostly from a learned potential's proposal. Each element's binding energies are tied to one measured line, so the functionals' agreement on their size shows little, and it's their changes between members that test them. The runs have a frozen core, and on our test molecules r²SCAN's 2p shifts of Al, Si, P and S were on average 6 to 7% larger than all-electron PySCF's, by up to 0.6 eV, and some metals' were off by as large a share or more. A small shift whose initial- and final-state parts nearly cancel can be off by a larger one. A member with unlike atoms of an element gives the sort that its note names. Unless the quantity names an element, that atom can be of another element from one member to the next, as the one that binds comes first. Outside metals each face has its own zero, its vacuum level, so a change of binding energy between faces includes that of their potentials, and spectra wouldn't show it as it stands. Members can differ in their site and coverage, and their own records have the known errors."], "members": [{"member": "α-quartz SiO₂(0001) with 9.7 geminal silanols per nm²", "note": "1s of C in C12H33N4Zr, bonded to 2 H, N and C; the mean of 3 at -0.08 and 1 at 0.76 in r²SCAN; counted from free Zr(NEtMe)4's C bonded to 2 H, N and C; its sort is unchecked against measurements", "r²SCAN": 0.13, "HSE06": 0.12, "PBEsol": 0.11}, {"member": "α-cristobalite SiO₂(101) with 4.9 single silanols per nm²", "note": "1s of C in C12H34N4Zr, bonded to 2 H, N and C; counted from free Zr(NEtMe)4's C bonded to 2 H, N and C; its sort is unchecked against measurements", "r²SCAN": 0.96, "HSE06": 0.97, "PBEsol": 0.92}, {"member": "amorphous SiO₂ with 4.1 OH per nm²", "note": "1s of C in C12H34N4Zr, bonded to 2 H, N and C; counted from free Zr(NEtMe)4's C bonded to 2 H, N and C; its sort is unchecked against measurements", "r²SCAN": 0.69, "HSE06": 0.7, "PBEsol": 0.64}], "agreement": {"margin": 0.1, "all methods": {"on_each_member's_sign": {"agree": 3, "disagree": 0}, "on_each_pair's_order": {"agree": 3, "disagree": 0}}, "HSE06 against r²SCAN": {"on_each_member's_sign": {"agree": 3, "disagree": 0}, "on_each_pair's_order": {"agree": 3, "disagree": 0}, "mean_difference": 0.00333, "mean_absolute_difference_as_percent_of_the_mean_size": 1.7, "mean_absolute_difference_in_changes_between_members_as_percent_of_their_mean_size": 2.4}, "PBEsol against r²SCAN": {"on_each_member's_sign": {"agree": 3, "disagree": 0}, "on_each_pair's_order": {"agree": 3, "disagree": 0}, "mean_difference": -0.0367, "mean_absolute_difference_as_percent_of_the_mean_size": 6.2, "mean_absolute_difference_in_changes_between_members_as_percent_of_their_mean_size": 3.6}}}, {"quantity": "shift from free Zr(NEtMe)4's C bonded to 3 H and C, in eV", "methods_and_checks": ["Plane-wave PAW DFT in VASP 6.6.1, as the difference of total energies with and without a core hole, corrected on a surface for the hole's periodic images. Each functional takes the same structure, which r²SCAN+rVV10 in our DFT code relaxed, mostly from a learned potential's proposal. Each element's binding energies are tied to one measured line, so the functionals' agreement on their size shows little, and it's their changes between members that test them. The runs have a frozen core, and on our test molecules r²SCAN's 2p shifts of Al, Si, P and S were on average 6 to 7% larger than all-electron PySCF's, by up to 0.6 eV, and some metals' were off by as large a share or more. A small shift whose initial- and final-state parts nearly cancel can be off by a larger one. A member with unlike atoms of an element gives the sort that its note names. Unless the quantity names an element, that atom can be of another element from one member to the next, as the one that binds comes first. Outside metals each face has its own zero, its vacuum level, so a change of binding energy between faces includes that of their potentials, and spectra wouldn't show it as it stands. Members can differ in their site and coverage, and their own records have the known errors."], "members": [{"member": "α-quartz SiO₂(0001) with 9.7 geminal silanols per nm²", "note": "1s of C in C12H33N4Zr, bonded to 3 H and C; the mean of 3 at -0.05 and 1 at 0.59 in r²SCAN; counted from free Zr(NEtMe)4's C bonded to 3 H and C; its sort is unchecked against measurements", "r²SCAN": 0.11, "HSE06": 0.11, "PBEsol": 0.07}, {"member": "α-cristobalite SiO₂(101) with 4.9 single silanols per nm²", "note": "1s of C in C12H34N4Zr, bonded to 3 H and C; the mean of 1 at 0.54 and 3 at 0.97 in r²SCAN; counted from free Zr(NEtMe)4's C bonded to 3 H and C; its sort is unchecked against measurements", "r²SCAN": 0.87, "HSE06": 0.89, "PBEsol": 0.84}, {"member": "amorphous SiO₂ with 4.1 OH per nm²", "note": "1s of C in C12H34N4Zr, bonded to 3 H and C; the mean of 3 at 0.54 and 1 at 1.29 in r²SCAN; counted from free Zr(NEtMe)4's C bonded to 3 H and C; its sort is unchecked against measurements", "r²SCAN": 0.73, "HSE06": 0.75, "PBEsol": 0.66}], "agreement": {"margin": 0.1, "all methods": {"on_each_member's_sign": {"agree": 2, "disagree": 0, "too_close_to_tell": 1}, "on_each_pair's_order": {"agree": 3, "disagree": 0}}, "HSE06 against r²SCAN": {"on_each_member's_sign": {"agree": 3, "disagree": 0}, "on_each_pair's_order": {"agree": 3, "disagree": 0}, "mean_difference": 0.0133, "mean_absolute_difference_as_percent_of_the_mean_size": 2.3, "mean_absolute_difference_in_changes_between_members_as_percent_of_their_mean_size": 2.6}, "PBEsol against r²SCAN": {"on_each_member's_sign": {"agree": 2, "disagree": 0, "too_close_to_tell": 1}, "on_each_pair's_order": {"agree": 3, "disagree": 0}, "mean_difference": -0.0467, "mean_absolute_difference_as_percent_of_the_mean_size": 8.2, "mean_absolute_difference_in_changes_between_members_as_percent_of_their_mean_size": 5.3}}}, {"quantity": "shift from the substrate's own line, of a surface atom that the species has changed, in eV", "methods_and_checks": ["Plane-wave PAW DFT in VASP 6.6.1, as the difference of total energies with and without a core hole, corrected on a surface for the hole's periodic images. Each functional takes the same structure, which r²SCAN+rVV10 in our DFT code relaxed, mostly from a learned potential's proposal. Each element's binding energies are tied to one measured line, so the functionals' agreement on their size shows little, and it's their changes between members that test them. The runs have a frozen core, and on our test molecules r²SCAN's 2p shifts of Al, Si, P and S were on average 6 to 7% larger than all-electron PySCF's, by up to 0.6 eV, and some metals' were off by as large a share or more. A small shift whose initial- and final-state parts nearly cancel can be off by a larger one. A member with unlike atoms of an element gives the sort that its note names. Unless the quantity names an element, that atom can be of another element from one member to the next, as the one that binds comes first. Outside metals each face has its own zero, its vacuum level, so a change of binding energy between faces includes that of their potentials, and spectra wouldn't show it as it stands. Members can differ in their site and coverage, and their own records have the known errors."], "members": [{"member": "α-quartz SiO₂(0001) with 9.7 geminal silanols per nm²", "note": "1s of surface O bonded to Si, and to Zr of the species; its sort is unchecked against measurements", "r²SCAN": -1.94, "HSE06": -1.92, "PBEsol": -1.85}, {"member": "α-cristobalite SiO₂(101) with 4.9 single silanols per nm²", "note": "1s of surface O bonded to Si, and to Zr of the species; its sort is unchecked against measurements", "r²SCAN": -1.35, "HSE06": -1.33, "PBEsol": -1.29}, {"member": "amorphous SiO₂ with 4.1 OH per nm²", "note": "1s of surface O bonded to Si, and to Zr of the species; its sort is unchecked against measurements", "r²SCAN": -1.36, "HSE06": -1.31, "PBEsol": -1.28}], "agreement": {"margin": 0.1, "all methods": {"on_each_member's_sign": {"agree": 3, "disagree": 0}, "on_each_pair's_order": {"agree": 2, "disagree": 0, "too_close_to_tell": 1}}, "HSE06 against r²SCAN": {"on_each_member's_sign": {"agree": 3, "disagree": 0}, "on_each_pair's_order": {"agree": 2, "disagree": 0, "too_close_to_tell": 1}, "mean_difference": 0.03, "mean_absolute_difference_as_percent_of_the_mean_size": 1.9, "mean_absolute_difference_in_changes_between_members_as_percent_of_their_mean_size": 5.1}, "PBEsol against r²SCAN": {"on_each_member's_sign": {"agree": 3, "disagree": 0}, "on_each_pair's_order": {"agree": 2, "disagree": 0, "too_close_to_tell": 1}, "mean_difference": 0.0767, "mean_absolute_difference_as_percent_of_the_mean_size": 4.9, "mean_absolute_difference_in_changes_between_members_as_percent_of_their_mean_size": 5.1}}}]}